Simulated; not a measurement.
{"material": "A free film of polar orthorhombic (Pca2₁) HfO2 with (001) faces, 6 layers of cations thick, in a 1×2 cell, at its crystal's own lattice, with 1 × (OH⁻ added on the polarisation's positive face and H⁺ added on its negative one) in the cell", "series": ["A free film of polar orthorhombic (Pca2₁) HfO2 with (001) faces, 6 layers of cations thick, in a 1×2 cell, at its crystal's own lattice. What changes is what cancels the polarisation's bound charge.", "A free film of polar orthorhombic (Pca2₁) HfO2 with (001) faces, 6 layers of cations thick, in a 1×2 cell, at its crystal's own lattice, with n × (OH⁻ added on the polarisation's positive face and H⁺ added on its negative one) in the cell. What changes is the number n.", "A free film of a compound in the phase polar orthorhombic (Pca2₁) with (001) faces, 6 layers of cations thick, in a 1×2 cell, at its crystal's own lattice, with 1 × (OH⁻ added on the polarisation's positive face and H⁺ added on its negative one) in the cell. What changes is the compound."], "method": "Plane-wave PAW DFT in VASP 6.6.1, with static nuclei and a 600 eV cutoff, on a neutral periodic film of Hf24O49H2 with 14 Å of vacuum and a dipole correction. It was cut from the crystal's r²SCAN+rVV10 structure (indexed on a cell of 5.225, 5.015 and 5.038 Å at 90.0°, 90.0° and 90.0°), with a face of 5.015 × 10.449 Å at 90.0°. Energies are on a 2×1 k-mesh that is shifted off Γ. Levels are on a 2×1 one with Γ, which can miss a band's edge, and so are HSE06's energies, as differences from r²SCAN+rVV10's. One-shot HSE06 is HSE06's energy and levels on r²SCAN+rVV10's orbitals, without self-consistency. There is no vibrational energy, substrate or electrode. The learned potential PET-MAD, with an electrostatic term of ours, relaxed 871 arrangements of a face on 1 cut of the crystal, with the inside held, and then 48 whole films. It also relaxed 5 starts made from the forms that like films take at another thickness or strain, in a smaller cell or in a like compound. With steps from PET-MAD, r²SCAN+rVV10 relaxed 5 structures, and this is the lowest that keeps the phase. The others ended +0.11, +0.17, +0.30 and +0.34 eV from it. No larger cell was searched, and no other phase unless this film or a like one fell into it. Its cations were cut only as they can be in the face's smallest cell. Every atom was free, with no symmetry. The other functionals' values are single points on that structure and on its crystal's. By our own marks, a film keeps its phase if at most a twentieth of its middle layers' bonds break, as few are new, and as vectors they lie within 0.35 Å of the crystal's on average. A bond that moves by over 1.2 Å counts as broken.", "known_errors": ["We have no measured energy for this sort of ending.", "The crystals' ionisation energies in HSE06, one-shot or self-consistent, against 9 from photoemission on oxides and GaN: 7% off on average (our mark is 10%), and 3 are too large in size; the changes between them are 71% off (mark 50%), and 24 of 27 go the right way. This missed our marks.", "A search with twice the effort, from another seed, found a lower form, by over 0.02 J/m², in 3 of 34 films with an ending or moved ions that keep their phase. The largest gain was 0.09 J/m², or 8% of their mean surface energy.", "The records give the forms so found, but a film with no such start may have missed as much.", "With hydrogen on the faces, the levels depend on which of several nearly tied arrangements is lowest. In 33 of our first 94 watered films with several forms, those within 0.1 eV of each other differed by over 0.5 eV in the vacuum's step, and by up to 1.9 eV, or 30% of an ionisation energy.", "In PBEsol, Quantum ESPRESSO's energies for each area differ from VASP's by 1.1% on average, in 82 of our bare films.", "On average over the 348 of our bare HfO2 films that had both, one-shot HSE06 differs from self-consistent HSE06 by 0.3% in the energy for each area, +0.05 eV (+0.6%) in the ionisation energy and +0.13 eV (+2.5%) in the gap.", "Another code, our DFT code, with its own PAW files, puts the polar, antipolar and tetragonal crystals' r²SCAN+rVV10 energies over the monoclinic's within 2.1 meV per cation of VASP's, and within 3.5%."], "doubts": ["Some of these results are doubtful; see the notes after them."], "thickness_at_the_crystal's_density_nm": 1.51, "r²SCAN+rVV10_phase": "Of the 84 bonds that its middle has as cut, it has broken 2, and it has made 1 new. As vectors they lie 0.26 Å from the crystal's. The coordination there is 6.4. So it keeps its phase.", "energies": {"about": "The film's energy over that of its crystal and the gases, for the area of its two faces, so it's their mean. The cell takes up 1 H2O, as free molecules at 0 K.", "excess_energy_J_per_m2": {"r²SCAN+rVV10": 1.906, "r²SCAN": 1.643, "PBEsol": 1.538, "LDA": 1.747, "one-shot HSE06": 1.493, "HSE06": 1.486, "spread_as_percent_of_the_main_value": 22}, "the_compound's_usual_phase": "monoclinic (P2₁/c)", "the_film's_energy_over_that_phase's_crystal_and_the_gases_meV_per_cation": {"r²SCAN+rVV10": 564.2, "r²SCAN": 509.4, "PBEsol": 479.0, "LDA": 524.6, "one-shot HSE06": 478.7, "HSE06": 477.4}, "its_own_crystal's_part_of_that_meV_per_cation": {"r²SCAN+rVV10": 44.8, "r²SCAN": 61.7, "PBEsol": 60.0, "LDA": 48.6, "one-shot HSE06": 71.9, "HSE06": 72.4}, "energy_of_the_change_from_the_bare_film_eV": {"for": "each pair of charges", "r²SCAN+rVV10": 0.099, "r²SCAN": 0.479, "PBEsol": 0.261, "LDA": -0.423, "one-shot HSE06": 0.719, "HSE06": 0.717, "methods_agree_on_the_sign": "no"}}, "r²SCAN+rVV10_stress": {"about": "The film's stress beyond its crystal's, as the mean of its two faces. It's positive where a face would shrink, and x is along the cell's first axis.", "excess_stress_N_per_m": {"xx": -1.41, "yy": 1.45, "xy": -0.36}}, "r²SCAN+rVV10_polarisation": {"the_crystal's_bound_charge_by_formal_charges": "1.82 e on each face of the cell (56 μC/cm²), positive on the bottom", "opposite_charge_of_the_moved_ions_e": 1, "cations'_mean_shift_against_the_anions_along_x_y_and_the_normal_A": {"in_the_crystal": [0.0, 0.0, -0.287], "in_the_film's_middle": [-0.01, -0.01, -0.184]}, "about_that_shift": "The film's is the crystal's, plus the mean change in each middle cation's offset from the centre of the 8 anions that are its nearest in the unstrained crystal.", "that_shift_in_the_middle_along_the_crystal's_as_percent_of_it": 64}, "levels_eV": {"the_top's_vacuum_over_the_bottom's": {"r²SCAN+rVV10": -0.75, "r²SCAN": -0.75, "PBEsol": -0.73, "LDA": -0.73, "HSE06": -0.8}, "about_the_edges": "Against the vacuum beside each face. The film's own edges are its last filled and first empty levels, wherever in the film they lie. The crystal's edges are those of the bulk, placed by the mean potential at the middle layers' cations, so they leave out surface states and confinement.", "the_film's_own_edges": {"r²SCAN+rVV10": {"top": {"ionisation_energy": 7.29, "electron_affinity": 2.99}, "bottom": {"ionisation_energy": 8.05, "electron_affinity": 3.75}, "gap": 4.3}, "one-shot HSE06": {"top": {"ionisation_energy": 8.05, "electron_affinity": 2.52}, "bottom": {"ionisation_energy": 8.81, "electron_affinity": 3.28}, "gap": 5.53}, "HSE06": {"top": {"ionisation_energy": 8.0, "electron_affinity": 2.59}, "bottom": {"ionisation_energy": 8.8, "electron_affinity": 3.39}, "gap": 5.4}}, "the_crystal's_edges": {"r²SCAN+rVV10": {"top": {"ionisation_energy": 7.42, "electron_affinity": 2.41}, "bottom": {"ionisation_energy": 8.17, "electron_affinity": 3.16}, "gap": 5.01}, "one-shot HSE06": {"top": {"ionisation_energy": 8.17, "electron_affinity": 1.9}, "bottom": {"ionisation_energy": 8.93, "electron_affinity": 2.65}, "gap": 6.27}, "HSE06": {"top": {"ionisation_energy": 8.17, "electron_affinity": 1.99}, "bottom": {"ionisation_energy": 8.97, "electron_affinity": 2.79}, "gap": 6.18}}}, "r²SCAN+rVV10_structure": {"about": "Coordinations are Hoppe's effective ones, with their weighted bond lengths. An anion's charge is Bader's, with its hydrogens'. A face's anions are those down to 1.2 Å under its outer layer of cations.", "space_group_within_0.05_A": "P1", "its_cut_leaves_two_like_faces": false, "the_crystal": {"coordination": 6.8, "bond_A": 2.131, "bader_charge_e": 2.66, "anions": ["8 O on 3 cations at 2.10 Å, -1.32 e", "8 O on 4 cations at 2.17 Å, -1.34 e"]}, "layers_of_cations_from_the_top": {"coordination": [5.3, 6.5, 6.5, 6.4, 6.7, 5.2], "bond_A": [2.057, 2.13, 2.12, 2.117, 2.126, 2.067], "bader_charge_e": [2.58, 2.66, 2.66, 2.65, 2.65, 2.6]}, "spacings_between_them_A": [2.532, 2.595, 2.531, 2.566, 2.475], "their_changes_from_the_crystal's_percent": [0.5, 3.0, 0.5, 1.9, -1.7], "each_face's_anions_and_any_foreign_ones_inside": {"top": ["3 O on 2 cations at 1.97 Å, -1.24 e", "3 O on 3 cations at 2.12 Å, -1.34 e", "1 OH on 2 cations at 2.20 Å, -0.69 e"], "bottom": ["4 O on 2 cations at 1.97 Å, -1.24 e", "1 O on 3 cations at 2.09 Å, -1.33 e", "2 O on 4 cations at 2.25 Å, -1.37 e", "1 OH on 2 cations at 2.14 Å, -0.66 e"]}, "cell_A": [[5.015, 0.0, 0.0], [0.0, 10.449, 0.0], [0.0, 0.0, 30.1]], "fractional_positions": {"H": "0.4999 0.4059 0.7672; 0.3423 0.2205 0.2328", "O": "0.8952 0.9157 0.7436; 0.9143 0.6343 0.7399; 0.4558 0.1418 0.7376; 0.4990 0.4099 0.7353; 0.3906 0.8887 0.6840; 0.9511 0.1580 0.6757; 0.0652 0.4142 0.6728; 0.8911 0.8888 0.6570; 0.0199 0.6530 0.6561; 0.5221 0.6167 0.6546; 0.5470 0.3649 0.6542; 0.4612 0.1195 0.6500; 0.0733 0.3332 0.5890; 0.9724 0.0813 0.5883; 0.5318 0.9013 0.5833; 0.0505 0.8325 0.5802; 0.9659 0.5844 0.5775; 0.5355 0.4069 0.5714; 0.4789 0.6501 0.5686; 0.5126 0.1586 0.5682; 0.9535 0.1806 0.5056; 0.0540 0.9295 0.5021; 0.0560 0.4329 0.5008; 0.9347 0.6861 0.4958; 0.5376 0.8659 0.4911; 0.4807 0.1178 0.4892; 0.5346 0.3684 0.4865; 0.4519 0.6170 0.4820; 0.9279 0.0623 0.4259; 0.0843 0.3065 0.4214; 0.9173 0.5691 0.4184; 0.4589 0.8789 0.4075; 0.4773 0.1296 0.4041; 0.5456 0.3775 0.4016; 0.4449 0.6293 0.3961; 0.9551 0.8326 0.3957; 0.0500 0.4103 0.3429; 0.9707 0.1492 0.3410; 0.9796 0.6385 0.3308; 0.5638 0.8689 0.3260; 0.4921 0.1086 0.3206; 0.5337 0.3689 0.3138; 0.4906 0.6243 0.3075; 0.0712 0.8674 0.3038; 0.0601 0.3408 0.2572; 0.9909 0.0679 0.2535; 0.9886 0.6190 0.2461; 0.5378 0.8558 0.2391; 0.4918 0.1617 0.2366", "Hf": "0.0751 0.7859 0.7082; 0.6831 0.0229 0.7036; 0.7639 0.5185 0.6956; 0.2975 0.2565 0.6932; 0.2235 0.9719 0.6227; 0.2610 0.5027 0.6166; 0.7517 0.2409 0.6136; 0.7567 0.7341 0.6111; 0.7396 0.0168 0.5350; 0.2733 0.2762 0.5314; 0.2502 0.7634 0.5271; 0.7261 0.5223 0.5256; 0.2709 0.9978 0.4515; 0.7477 0.2351 0.4479; 0.2502 0.4790 0.4422; 0.7103 0.7342 0.4411; 0.7350 0.0040 0.3686; 0.2953 0.2576 0.3594; 0.7100 0.5103 0.3583; 0.2586 0.7670 0.3554; 0.1829 0.5022 0.2861; 0.8025 0.2126 0.2788; 0.7734 0.7512 0.2770; 0.3375 0.9899 0.2709"}}, "notes_on_the_results": {"doubts": ["By formal charges, the crystal's polarisation and any moved ions leave over 11 μC/cm² on each face. So its energy and stress include those of the field and the changed polarisation throughout it, and aren't its faces' own.", "The bare film leaves this phase, so the energy of the change from it includes that, and is only rough. "]}, "run_times": ["a crystal's r²SCAN+rVV10 relaxation in VASP, with steps from PET-MAD, 6 runs (12 atoms): 264 to 519 s each on 8 vCPUs (AMD EPYC).", "a search of the faces with the learned potential PET-MAD, 5 runs (36 to 75 atoms): 372 to 743 s each on 16 vCPUs (AMD EPYC, Intel Xeon).", "a film's r²SCAN+rVV10 relaxation in VASP, with steps from PET-MAD, 15 runs (36 to 75 atoms): 500 to 2,202 s each on 16 vCPUs (AMD EPYC, Intel Xeon).", "relaxations with the learned potential PET-MAD, 3 runs (36 to 75 atoms): 45 to 85 s each on 8 vCPUs (AMD EPYC, Intel Xeon).", "a film's single points in VASP, in r²SCAN+rVV10, r²SCAN, PBEsol and the LDA, with Bader's charges by critic2, 2 runs (36 to 75 atoms): 592 to 1,636 s each on 16 vCPUs (AMD EPYC).", "a film's one-shot HSE06 single point in VASP, after one in r²SCAN+rVV10, 2 runs (36 to 75 atoms): 302 to 1,013 s each on 16 vCPUs (AMD EPYC).", "a film's HSE06 single point in VASP, after one in r²SCAN+rVV10, 2 runs (36 to 75 atoms): 1,267 to 5,592 s each on 32 vCPUs (AMD EPYC).", "a crystal's single points in VASP, in r²SCAN+rVV10, r²SCAN, PBEsol and the LDA, with Bader's charges by critic2, 3 runs (12 to 24 atoms): 144 to 327 s each on 8 vCPUs (AMD EPYC).", "a crystal's one-shot HSE06 single point in VASP, after one in r²SCAN+rVV10, 4 runs (12 to 24 atoms): 109 to 200 s each on 8 vCPUs (AMD EPYC).", "a crystal's HSE06 single point in VASP, after one in r²SCAN+rVV10, 3 runs (12 to 24 atoms): 583 to 1,399 s each on 32 vCPUs (AMD EPYC).", "a crystal's r²SCAN+rVV10 relaxation in VASP, with steps from PET-MAD, 3 runs (12 to 24 atoms): 415 to 482 s each on 16 vCPUs (AMD EPYC).", "a crystal's single points in VASP, in r²SCAN+rVV10, r²SCAN, PBEsol and the LDA, with Bader's charges by critic2 (12 atoms): 176 s on 16 vCPUs (AMD EPYC).", "a film's relaxation in VASP, with steps from PET-MAD, with no result: 3,354 s on 16 vCPUs (Intel Xeon).", "a crystal's HSE06 single point in VASP, after one in r²SCAN+rVV10 (12 atoms): 427 s on 16 vCPUs (AMD EPYC).", "a molecule's r²SCAN+rVV10 relaxation in VASP, and its single points in the other functionals (3 atoms): 457 s on 16 vCPUs (AMD EPYC)."]}